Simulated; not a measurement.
{"formula": "Rb2PdF6", "space_group": "Fm-3m", "property": "point defect", "of": {"defect": "interstitial Rb"}, "method": {"name": "DD-RSH-CAM supercell at one k-point, with the atoms held where r²SCAN left them after a search in PBEsol, and corrected for its size", "program": "VASP 6.6.1, with our DFT code for the band gap and the permittivities, and pydefect 0.10.1 for the correction"}, "notes": ["Charges from +1 to −1 were calculated, in a supercell of 54 atoms whose images lie 10.5 Å apart. There, at one mean-value k-point, away from Γ, VASP relaxed six defect structures with PBEsol, and then, with r²SCAN, the best at each charge that the defect held. A relaxation stops, often at its first step in the second functional, once it is predicted to gain under 4 meV more in the first or 8 meV in the second, and that gain is counted. One that runs out of steps may have up to 50 meV left. The size correction (after Kumagai and Oba) uses a static permittivity of 4.9.", "Only its likeliest places were calculated, so a lower one may have been missed. Only the nearest neighbours are listed, so longer bonds may be left out.", "The remaining notes are on the crystal's structure and ground state.", "In our tests on compounds of Rh, Ir, Pd, Pt or Au with oxygen or a halogen, the gap in r²SCAN was typically 30 to 50% narrower than HSE06's, which may itself be too wide."], "caution": "Some of these results are doubtful; see the notes after them.", "structure": {"cell": {"a": 8.538}, "sites": [["Rb", "8c", 0.25, 0.25, 0.25], ["Pd", "4a", 0, 0, 0], ["F", "24e", 0.2246, 0, 0]], "relaxed_in": "r²SCAN", "starting_structure": "a calculated one from the Materials Project"}, "values": {"host_band_gap_eV": 9.17, "stable_charges": [1, 0], "further_charges_may_be_stable": true, "transition_levels": [{"charges": "+1/0", "above_valence_band_eV": 6.27, "below_conduction_band_eV": 2.9}]}, "ground_state": {"method": "r²SCAN", "program": "our DFT code", "energy_above_hull_meV_per_atom": 0, "magnetic_order": "none"}, "notes_on_the_results": {"notes": ["VASP then ran DD-RSH-CAM on two of the defect's structures and on the perfect cell, with the atoms held. Those are the states that were stable in r²SCAN or might become so, and the hybrid hasn't tested any other charge. The valence-band top is the perfect cell's highest level, moved by r²SCAN's step from its k-point to the true top, and the gap of 9.2 eV is DD-RSH-CAM's by our DFT code. DD-RSH-CAM's share of exact exchange falls from 100% at short range to 44% at long range, which is the inverse of the crystal's electronic permittivity, and is half way between at 0.3 Å. Where a band edge is made of d levels whose shell isn't full, DD-RSH-CAM's gap can be far too wide: by 1 to 3 eV in the monoxides from MnO to NiO (Liu et al., 2020, J. Phys.: Condens. Matter 32, 015502). In our tests it is 0.7 eV too wide in TiO₂, whose shell is empty, and in LiCoO₂, whose cobalt has no moment, it is 6.5 eV where HSE06 gives 4.2.", "As the Fermi level rises through the gap, the defect's charge goes from +1 to 0. (+1/0) lies 6.27 eV above the valence-band top and 2.90 eV below the conduction-band bottom. No negative state was found to be stable in the gap (but no starting structure put a second electron into the first one's distortion).", "Counting from the valence-band top, the study from r²SCAN's energies, in HSE06's gap of 4.6 eV, has (+1/0) at 2.48 eV. That puts (+1/0) 2.13 eV below HSE06's conduction-band bottom. That study's energy at a charge of 0 isn't plain r²SCAN's, whose self-interaction tends to spread a carrier. The trapped electron's energy is taken from its orbital, as calculated in the same structure without that carrier.", "At a charge of +1, it has 6 F at 2.49 Å. At a charge of 0, with one unpaired electron and 73% of the atoms' spin on one Pd, it has 6 F at 2.45 to 2.50 Å.", "At a charge of 0, DD-RSH-CAM leaves a force of 1.1 eV/Å, net of any in the perfect cell, on an atom, so that state might gain up to some tenths of an eV by relaxing. With self-interaction taken out, the study in r²SCAN traps an electron 2.13 eV from the conduction-band bottom, at a charge of 0. Methods can differ by half an eV or more on such a carrier, even on one structure.", "Another form of this crystal is 2 meV per atom lower, so this one may be unstable to a distortion that this supercell can't hold."], "on_the_method": {"known_error": "This sort of defect wasn't checked systematically, but donors' levels deeper than 0.1 eV were 0.4 eV from measured ones on average, and anion vacancies' 0.2 eV."}}, "run_times": {"this_property": ["Our DFT code, r²SCAN DFPT permittivity and Born charges with their ground state (9 atoms, 5×5×5 k-mesh, further k-points of its own for the field's response): 15 s on 4 vCPUs (AMD EPYC).", "Our DFT code, RPA@r²SCAN dielectric matrix at one q-point with its ground state (9 atoms, 4 k-points, 649 empty bands, 150 eV screening cutoff): 7 s on 16 vCPUs (AMD EPYC).", "Our DFT code, DD-RSH-CAM single point (9 atoms, 4×4×4 k-mesh): 14 s on 16 vCPUs (AMD EPYC).", "Our DFT code, r²SCAN single point (9 atoms, 4×4×4 k-mesh): 6 s on 4 vCPUs (AMD EPYC).", "Our DFT code, HSE06 single point (9 atoms, 4×4×4 k-mesh): 11 s on 16 vCPUs (AMD EPYC).", "Our DFT code, r²SCAN single point with band energies (9 atoms, 5×5×5 k-mesh, bands at 4 k-points): 7 s on 4 vCPUs (AMD EPYC).", "Our DFT code, r²SCAN DFPT Γ-point phonons, permittivity and Born charges with their ground state (9 atoms, 5×5×5 k-mesh, further k-points of its own for the field's response): 17 s on 16 vCPUs (AMD EPYC).", "pydefect, finite-size charge corrections, 13 runs: 2 to 3 s each on 4 vCPUs (AMD EPYC), summing to 27 s.", "Its runs, timed or not, include those on the perfect crystal, and the semilocal search for the defect's structures."]}}